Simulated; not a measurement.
{"formula": "La3Ru", "space_group": "Pnma", "property": "shifts of the vibrations at Γ with pressure", "method": {"name": "harmonic modes at Γ, from force constants by perturbation theory in r²SCAN, in cells with 2% less and more volume, with the shape and atoms relaxed", "program": "The DFT code, with our own scripts for the modes and their slopes", "known_error": "In our only test on a metal, Sb, the slope was nearly twice the measured one, while in 14 insulators without moments, half of 62 measured slopes, all under 10 cm⁻¹ per GPa, were met within 0.4."}, "notes": ["A Grüneisen parameter is −d ln ν/d ln V, and a slope is that times the frequency over the bulk modulus, both at zero pressure and 0 K.", "Under 50 cm⁻¹ neither a Grüneisen parameter nor a slope counts as a value, since a small error in the forces can change them much.", "In our tests, two codes' Grüneisen parameters differed by up to 0.15 for lines above 170 cm⁻¹, and mostly by up to 0.4 for those from 90 to 150, and none under 90 was compared. For a line near 90 cm⁻¹ that pressure softens fast, they were −5.9 and −4.4.", "In our tests on 20 non-magnetic metals in r²SCAN, 1.5 times the k-points along each axis changed the highest line's Grüneisen parameter by 3% or less in 18, and by 10 and 14% in the other two.", "The k-points can move a metal's low modes far: in our tests a denser mesh raised one by half in one metal, and made a large imaginary one real in another."], "caution": "Some of these results are doubtful; see the notes after them.", "values": {"highest_mode_slope_cm-1_per_GPa": 0.3, "highest_mode_gruneisen_parameter": 0.1, "least_gruneisen_parameter_of_modes_from_50_cm-1": -0.4, "modes": [{"frequency_cm-1": 31, "symmetry": "B3g", "allowed_in": "Raman", "gruneisen_parameter": null, "slope_cm-1_per_GPa": null, "kinetic_energy_and_motion": "Ru 62%, La 38%"}, {"frequency_cm-1": 41, "symmetry": "B2g", "allowed_in": "Raman", "gruneisen_parameter": null, "slope_cm-1_per_GPa": null, "kinetic_energy_and_motion": "Ru 62%, La 38%"}, {"frequency_cm-1": 42, "symmetry": "Au", "allowed_in": "neither Raman nor infrared", "gruneisen_parameter": null, "slope_cm-1_per_GPa": null, "kinetic_energy_and_motion": "La 100%"}, {"frequency_cm-1": 43, "symmetry": "B1g", "allowed_in": "Raman", "gruneisen_parameter": null, "slope_cm-1_per_GPa": null, "kinetic_energy_and_motion": "La 95%"}, {"frequency_cm-1": 43, "symmetry": "B1u", "allowed_in": "infrared", "gruneisen_parameter": null, "slope_cm-1_per_GPa": null, "kinetic_energy_and_motion": "Ru 71%, La 29%"}, {"frequency_cm-1": 44, "symmetry": "Ag", "allowed_in": "Raman", "gruneisen_parameter": null, "slope_cm-1_per_GPa": null, "kinetic_energy_and_motion": "La 59%, Ru 41%"}, {"frequency_cm-1": 45, "symmetry": "B2u", "allowed_in": "infrared", "gruneisen_parameter": null, "slope_cm-1_per_GPa": null, "kinetic_energy_and_motion": "La 100%"}, {"frequency_cm-1": 46, "symmetry": "B1g", "allowed_in": "Raman", "gruneisen_parameter": null, "slope_cm-1_per_GPa": null, "kinetic_energy_and_motion": "La 86%"}, {"frequency_cm-1": 48, "symmetry": "Ag", "allowed_in": "Raman", "gruneisen_parameter": null, "slope_cm-1_per_GPa": null, "kinetic_energy_and_motion": "La 90%"}, {"frequency_cm-1": 51, "symmetry": "B3g", "allowed_in": "Raman", "gruneisen_parameter": 3.1, "slope_cm-1_per_GPa": 4.2, "kinetic_energy_and_motion": "La 73%, Ru 27%"}, {"frequency_cm-1": 53, "symmetry": "Au", "allowed_in": "neither Raman nor infrared", "gruneisen_parameter": 0.6, "slope_cm-1_per_GPa": 0.9, "kinetic_energy_and_motion": "La 100%"}, {"frequency_cm-1": 55, "symmetry": "B2g", "allowed_in": "Raman", "gruneisen_parameter": -0.3, "slope_cm-1_per_GPa": -0.4, "kinetic_energy_and_motion": "La 88%"}, {"frequency_cm-1": 59, "symmetry": "Ag", "allowed_in": "Raman", "gruneisen_parameter": 0.1, "slope_cm-1_per_GPa": 0.1, "kinetic_energy_and_motion": "La 63%, Ru 37%"}, {"frequency_cm-1": 61, "symmetry": "B3u", "allowed_in": "infrared", "gruneisen_parameter": 1.3, "slope_cm-1_per_GPa": 2.1, "kinetic_energy_and_motion": "La 86%"}, {"frequency_cm-1": 62, "symmetry": "B1u", "allowed_in": "infrared", "gruneisen_parameter": 0.7, "slope_cm-1_per_GPa": 1.2, "kinetic_energy_and_motion": "La 81%, Ru 19%"}, {"frequency_cm-1": 63, "symmetry": "Au", "allowed_in": "neither Raman nor infrared", "gruneisen_parameter": 1.7, "slope_cm-1_per_GPa": 3.0, "kinetic_energy_and_motion": "Ru 77%, La 23%"}, {"frequency_cm-1": 66, "symmetry": "B3u", "allowed_in": "infrared", "gruneisen_parameter": 0.4, "slope_cm-1_per_GPa": 0.7, "kinetic_energy_and_motion": "Ru 64%, La 36%"}, {"frequency_cm-1": 66, "symmetry": "B1g", "allowed_in": "Raman", "gruneisen_parameter": 1.8, "slope_cm-1_per_GPa": 3.2, "kinetic_energy_and_motion": "La 88%"}, {"frequency_cm-1": 69, "symmetry": "B3g", "allowed_in": "Raman", "gruneisen_parameter": 0.9, "slope_cm-1_per_GPa": 1.7, "kinetic_energy_and_motion": "La 99%"}, {"frequency_cm-1": 72, "symmetry": "Ag", "allowed_in": "Raman", "gruneisen_parameter": -0.4, "slope_cm-1_per_GPa": -0.7, "kinetic_energy_and_motion": "La 57%, Ru 43%"}, {"frequency_cm-1": 81, "symmetry": "B3u", "allowed_in": "infrared", "gruneisen_parameter": 0.3, "slope_cm-1_per_GPa": 0.6, "kinetic_energy_and_motion": "Ru 53%, La 47%"}, {"frequency_cm-1": 81, "symmetry": "B2u", "allowed_in": "infrared", "gruneisen_parameter": 0.5, "slope_cm-1_per_GPa": 1.0, "kinetic_energy_and_motion": "La 100%"}, {"frequency_cm-1": 82, "symmetry": "Au", "allowed_in": "neither Raman nor infrared", "gruneisen_parameter": 0.8, "slope_cm-1_per_GPa": 1.6, "kinetic_energy_and_motion": "La 78%, Ru 22%"}, {"frequency_cm-1": 83, "symmetry": "B2g", "allowed_in": "Raman", "gruneisen_parameter": 0.6, "slope_cm-1_per_GPa": 1.3, "kinetic_energy_and_motion": "Ru 59%, La 41%"}, {"frequency_cm-1": 86, "symmetry": "Ag", "allowed_in": "Raman", "gruneisen_parameter": 1.2, "slope_cm-1_per_GPa": 2.9, "kinetic_energy_and_motion": "La 86%"}, {"frequency_cm-1": 86, "symmetry": "B1g", "allowed_in": "Raman", "gruneisen_parameter": 0.5, "slope_cm-1_per_GPa": 1.1, "kinetic_energy_and_motion": "La 92%"}, {"frequency_cm-1": 88, "symmetry": "B3u", "allowed_in": "infrared", "gruneisen_parameter": 1.2, "slope_cm-1_per_GPa": 2.9, "kinetic_energy_and_motion": "La 88%"}, {"frequency_cm-1": 89, "symmetry": "Au", "allowed_in": "neither Raman nor infrared", "gruneisen_parameter": 0.0, "slope_cm-1_per_GPa": 0.0, "kinetic_energy_and_motion": "La 100%"}, {"frequency_cm-1": 90, "symmetry": "B2u", "allowed_in": "infrared", "gruneisen_parameter": 1.5, "slope_cm-1_per_GPa": 3.7, "kinetic_energy_and_motion": "La 80%, Ru 20%"}, {"frequency_cm-1": 91, "symmetry": "B1u", "allowed_in": "infrared", "gruneisen_parameter": 0.2, "slope_cm-1_per_GPa": 0.4, "kinetic_energy_and_motion": "La 64%, Ru 36%"}, {"frequency_cm-1": 92, "symmetry": "Ag", "allowed_in": "Raman", "gruneisen_parameter": 0.5, "slope_cm-1_per_GPa": 1.1, "kinetic_energy_and_motion": "La 64%, Ru 36%"}, {"frequency_cm-1": 94, "symmetry": "B2g", "allowed_in": "Raman", "gruneisen_parameter": 0.5, "slope_cm-1_per_GPa": 1.3, "kinetic_energy_and_motion": "La 93%"}, {"frequency_cm-1": 95, "symmetry": "B1u", "allowed_in": "infrared", "gruneisen_parameter": 0.7, "slope_cm-1_per_GPa": 1.7, "kinetic_energy_and_motion": "La 99%"}, {"frequency_cm-1": 97, "symmetry": "B3u", "allowed_in": "infrared", "gruneisen_parameter": -0.2, "slope_cm-1_per_GPa": -0.5, "kinetic_energy_and_motion": "La 75%, Ru 25%"}, {"frequency_cm-1": 98, "symmetry": "B3g", "allowed_in": "Raman", "gruneisen_parameter": 0.8, "slope_cm-1_per_GPa": 2.2, "kinetic_energy_and_motion": "La 100%"}, {"frequency_cm-1": 100, "symmetry": "B1u", "allowed_in": "infrared", "gruneisen_parameter": 0.4, "slope_cm-1_per_GPa": 1.0, "kinetic_energy_and_motion": "La 55%, Ru 45%"}, {"frequency_cm-1": 101, "symmetry": "B2g", "allowed_in": "Raman", "gruneisen_parameter": 0.7, "slope_cm-1_per_GPa": 2.0, "kinetic_energy_and_motion": "La 96%"}, {"frequency_cm-1": 103, "symmetry": "B2u", "allowed_in": "infrared", "gruneisen_parameter": 0.6, "slope_cm-1_per_GPa": 1.5, "kinetic_energy_and_motion": "Ru 61%, La 39%"}, {"frequency_cm-1": 105, "symmetry": "B1g", "allowed_in": "Raman", "gruneisen_parameter": 0.9, "slope_cm-1_per_GPa": 2.6, "kinetic_energy_and_motion": "Ru 60%, La 40%"}, {"frequency_cm-1": 109, "symmetry": "B3g", "allowed_in": "Raman", "gruneisen_parameter": 0.8, "slope_cm-1_per_GPa": 2.2, "kinetic_energy_and_motion": "La 91%"}, {"frequency_cm-1": 112, "symmetry": "B2g", "allowed_in": "Raman", "gruneisen_parameter": 0.0, "slope_cm-1_per_GPa": 0.1, "kinetic_energy_and_motion": "Ru 55%, La 45%"}, {"frequency_cm-1": 125, "symmetry": "B3u", "allowed_in": "infrared", "gruneisen_parameter": 0.2, "slope_cm-1_per_GPa": 0.6, "kinetic_energy_and_motion": "La 86%"}, {"frequency_cm-1": 127, "symmetry": "Ag", "allowed_in": "Raman", "gruneisen_parameter": 0.0, "slope_cm-1_per_GPa": -0.1, "kinetic_energy_and_motion": "La 81%, Ru 19%"}, {"frequency_cm-1": 139, "symmetry": "B2g", "allowed_in": "Raman", "gruneisen_parameter": 0.2, "slope_cm-1_per_GPa": 0.8, "kinetic_energy_and_motion": "La 99%"}, {"frequency_cm-1": 144, "symmetry": "B1u", "allowed_in": "infrared", "gruneisen_parameter": 0.1, "slope_cm-1_per_GPa": 0.3, "kinetic_energy_and_motion": "La 91%"}], "bulk_modulus_GPa": 37, "percent_change_of_axes_for_1_percent_of_volume": {"a": 0.26, "b": 0.34, "c": 0.39}}, "structure": {"cell": {"a": 7.256, "b": 10.032, "c": 6.846}, "sites": [["La", "4c", 0.0735, 0.25, 0.1301], ["La", "8d", 0.1567, 0.0652, 0.672], ["Ru", "4c", 0.3733, 0.25, 0.9517]], "relaxed_in": "r²SCAN", "starting_structure": "a calculated one from the Materials Project"}, "ground_state": {"method": "r²SCAN", "program": "dft", "energy_above_hull_meV_per_atom": 25, "magnetic_order": "none", "kind_of_order_is_decided_in_this_method": false}, "notes_on_the_results": {"notes": ["If it's really a metal, free electrons largely hide the infrared lines.", "A separate calculation of its harmonic spectrum, by frozen waves, found no imaginary mode at its own wavevectors."]}, "run_times": {"this_property": ["r²SCAN relaxation in a fixed cell, 6 runs (16 atoms, 200 k-points): from 27 s to 95 s (both of those: 3 steps) on 16 vCPUs, summing to 5.3 min.", "r²SCAN DFPT Γ-point phonons with their ground state, 3 runs (16 atoms, 200 k-points): 33 to 83 min each on 16 vCPUs, summing to 2.5 h.", "Together these used 42 vCPU-hours."]}}